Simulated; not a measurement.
{"formula": "Ag2AuSiS4", "space_group": "I-42m", "property": "orbital make-up of the electronic states", "method": {"name": "r²SCAN, with Löwdin's projections of the states", "program": "our DFT code", "known_error": "In our tests on 61 crystals, our DFT code and VASP agreed within 0.05 eV on a centre and 1 point on a share nine times in ten, but another choice of orbitals often changes a share by 10 to 60% of itself, and typically moves a centre by 0.1 eV, or by 0.3 for an early metal's d and 0.7 for a metal's p."}, "notes": ["Our DFT code projects the states on free atoms' orbitals, made orthogonal by Löwdin's method, and our own script averages over energy, so counts and shares are approximate.", "A shell's centre is the mean energy of the middle 80% of its filled states, over all its element's atoms, and its marks are the means around their 10% and 90% points. Its count includes its share of the bonds, so a formally empty shell has one too.", "Energies are from the Fermi level, and states are counted down to −12 eV, or −17 for Si 3p and S 3p. A shell may have gaps between its marks, so its centre is a mean and needn't be a level. Weight in a distant band can pull a mark far out, and the centre too.", "Densities of states are of both spins, and are converged to about 5%, except beside narrow peaks and in dips. Those at the Fermi level are averaged over about 0.1 eV, so beside a steep edge they take in its tail.", "The rest of the states lies in shells that aren't named, such as most elements' outer s, or in no orbital, as between the atoms. Most metals' empty p shells aren't projected on, so their neighbours' counts and shares take in part of that weight.", "These states are calculated without spin–orbit coupling, which would split Au 5d."], "values": {"filled_shells": {"Ag 4d": {"electrons_per_atom": 9.8, "centre_eV": -3.39, "lower_mark_eV": -4.8, "upper_mark_eV": -1.5}, "Au 5d": {"electrons_per_atom": 9.6, "centre_eV": -3.46, "lower_mark_eV": -5.2, "upper_mark_eV": -1.3}, "Si 3p": {"electrons_per_atom": 2.2, "centre_eV": null, "lower_mark_eV": null, "upper_mark_eV": -2.1}, "S 3p": {"electrons_per_atom": 4.7, "centre_eV": -3.51, "lower_mark_eV": -6.2, "upper_mark_eV": -0.7}}, "states_at_the_fermi_level_per_eV_per_atom": 0.74, "mean_states_per_eV_per_atom_in_ranges_from_the_fermi_level": {"−1.5 to 0 eV": 0.7, "−0.3 to 0 eV": 0.58, "0 to 0.3 eV": 0.41, "0 to 1.5 eV": 0.083}, "shares_at_the_fermi_level_percent": {"S 3p": 64, "Au 5d": 17, "Ag 4d": 15, "Si 3p": 1, "the rest": 4}, "states_at_the_fermi_level_per_eV_per_atom_of_its_element": {"Ag 4d": 0.43, "Au 5d": 0.98, "Si 3p": 0.053, "S 3p": 0.94}}, "structure": {"cell": {"a": 5.549, "c": 11.182}, "sites": [["Ag", "4d", 0, 0.5, 0.25], ["Au", "2a", 0, 0, 0], ["Si", "2b", 0, 0, 0.5], ["S", "8i", 0.2224, 0.2224, 0.3908]], "relaxed_in": "r²SCAN", "starting_structure": "a calculated one from the Alexandria database"}, "ground_state": {"method": "r²SCAN", "program": "our DFT code", "energy_above_hull_meV_per_atom": 92, "magnetic_order": "none"}, "notes_on_the_results": {"notes": ["Part of Si 3p lies far down, among the s bands, which pull its lower mark down to −13.5 eV, and can pull its centre too, which comes out at −7.48 eV, so neither is given as a value.", "Within 1.5 eV of the Fermi level the density of states, per eV and atom and averaged over about 0.1 eV, is highest (1.21) at −1.00 eV. It stays above half of that from −1.48 to −0.78 eV. Unaveraged, it is under 0.002, as in a gap or a very light band, from about +0.28 to +1.63 eV."]}, "run_times": {"this_property": ["Our DFT code, r²SCAN single point with density of states (8 atoms, 7×7×7 k-mesh, 13×13×13 k-mesh for the density of states): 20 s on 16 vCPUs (AMD EPYC)."]}}